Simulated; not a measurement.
{"material": "amorphous Si₀.₈Ti₀.₂O₂ on monolayer MoTe₂", "family": "amorphous insulators on monolayer channels", "design": {"channel": "MoTe2", "host": "Si", "guest": "Ti", "share": 0.2, "nitrogen": 0}, "what": "one periodic stack of amorphous Si₀.₈Ti₀.₂O₂ and monolayer MoTe₂, with two interfaces", "formula": "Mo12Ti10H8O104Si40Te24", "method": "A stack is periodic, with one perfect trigonal prismatic sheet of 12 formula units between the two faces of a film of the insulator. The film was melted and quenched alone by the learned potential PET-MAD, with every mass set to 25 u, and four hydrogens on each face, which extra anions balance (two H₂O in an oxide). Restraints kept it within 21 Å, the anions apart, and each hydrogen on an anion near its face. That potential, with D3's dispersion, laid the sheet on the film and set the stack's height. Then r²SCAN+rVV10 relaxed its atoms for up to about eight steps at Γ, and r²SCAN at one other k-point lined up the sheet and the film's middle by the potentials at their atoms. The insulator's edges are medians over 6 cells of the glass alone, which PET-MAD quenched and r²SCAN relaxed. They are from PBE0 with 1/ε∞ of exact exchange, in one snapshot of PET-MAD's zero-point and 300 K vibrations. The sheet is cut from the 2H crystal, as r²SCAN+rVV10 relaxes that. Its edges are the free sheet's in HSE06, each moved as spin–orbit coupling moves r²SCAN's. The code is our DFT code, but for the crystal, the spin–orbit shifts and the glass's ε∞, which are VASP's.", "check_against_measurements": {"summary": "This method failed its check, against 20 barriers for holes by photoemission on MoS₂ and WS₂ of one or more layers. A change of insulator was 1.31 eV off (root mean square), where 0.5 was allowed and predicting no change gives 1.28. The values were 1.0 eV off, and the worst, one each of TiO₂ and ZnO, 2.5 eV. Three changes of channel on silica were 0.95 eV off, against 0.57. Six conduction edges by internal photoemission were from 0.4 eV too low to 1.4 eV too high. These figures are from before hydrogen was tethered to the anions in the melt. The channel's gap, which the barrier for electrons subtracts, is unchecked, as are the density, the permittivity and the bonds.", "properties": {}}, "caveats": ["The barriers rest on the dipoles of the film's faces, which the potential and the assumed amount of hydrogen set, and the standard errors leave that out. The potential feels no long-range field, and nothing keeps a film unpolarised. So a stack's barriers are for the film's middle, between faces whose own can differ by 2 eV. An insulator that is grown on a sheet may meet it quite differently, and its screening of the sheet's gap isn't included.", "A stack has a gap if r²SCAN gives it over 0.3 eV at its one k-point. The others are averaged in, and the mean is unsound if they are the majority.", "By our own rule, a cell is partly crystallised if its cations' strongest Bragg peak is over half a perfect crystal's. Glassy ones have 0.15 to 0.4 of it, and some lie between.", "The hybrid's gaps of these glasses can miss those of real films by about 2 eV either way. Silica's is 9.9 eV against a measured 8.9 (Afanas'ev and Stesmans, 2000).", "The quick quench leaves defects in some films, such as molecules of water, or silicon with under four anions."], "against_photoemission": "This very pair wasn't compared. In the check's SiO₂ on multilayer MoTe₂, the insulator's conduction edge over the channel's valence edge is 0.28 eV below one group's measured value. This design may miss by another amount.", "this_stack": {"electron_barrier_ev": 1.828, "hole_barrier_ev": 4.555, "r2scan_gap_at_one_k_point_ev": 0.157}, "mean_of_all_stacks": {"electron_barrier_ev": 1.187, "hole_barrier_ev": 5.197, "percent_with_a_gap": 50.0}, "partly_crystallised": false, "strongest_bragg_peak_of_the_cations": 0.21, "closest_pair_across_without_hydrogen": {"atoms": "Te–O", "angstrom": 3.17}, "hydrogens_on_no_anion": 0, "oxygens_with_two_or_more_hydrogens": 0, "silicons_with_under_four_anions": 0, "quench_ps": 13.8, "structure_from_learned_potential": {"lattice_angstrom": [[12.271, 0.0, 0.0], [-6.135, 10.627, 0.0], [0.0, 0.0, 27.608]], "sites_fractional": [["Mo", 0.1645, 0.6626, 0.0681], ["Te", 0.8317, 0.3306, 0.0016], ["Te", 0.8326, 0.3301, 0.1317], ["Mo", 0.3315, 0.9973, 0.0668], ["Te", 0.9995, 0.6651, 0.0033], ["Te", 0.9976, 0.6633, 0.1328], ["Mo", 0.1651, 0.1636, 0.0659], ["Te", 0.8327, 0.8301, 0.0014], ["Te", 0.8307, 0.8304, 0.1318], ["Mo", 0.3319, 0.4984, 0.0657], ["Te", 0.9987, 0.1633, 0.0008], ["Te", 0.9994, 0.1638, 0.1313], ["Mo", 0.4995, 0.8302, 0.0674], ["Te", 0.1643, 0.4982, 0.0013], ["Te", 0.1647, 0.4946, 0.1316], ["Mo", 0.4985, 0.3311, 0.0659], ["Te", 0.1646, 0.9955, 0.0014], ["Te", 0.1656, 0.9983, 0.1317], ["Mo", 0.6649, 0.664, 0.0665], ["Te", 0.3314, 0.3306, 0.0006], ["Te", 0.3318, 0.3318, 0.1302], ["Mo", 0.8323, 0.9972, 0.0664], ["Te", 0.4992, 0.6652, 0.0012], ["Te", 0.4978, 0.6623, 0.1318], ["Mo", 0.6656, 0.164, 0.0668], ["Te", 0.3313, 0.8277, 0.0035], ["Te", 0.3325, 0.8319, 0.132], ["Mo", 0.832, 0.4969, 0.0672], ["Te", 0.4986, 0.1634, 0.0018], ["Te", 0.4985, 0.1647, 0.1313], ["Mo", 0.9985, 0.831, 0.0675], ["Te", 0.6664, 0.4976, 0.0015], ["Te", 0.6644, 0.497, 0.1316], ["Mo", 0.9987, 0.33, 0.0662], ["Te", 0.6647, 0.9966, 0.0016], ["Te", 0.6665, 0.9979, 0.1319], ["O", 0.7282, 0.4101, 0.7442], ["Si", 0.3878, 0.227, 0.4932], ["Si", 0.8454, 0.0114, 0.4148], ["Si", 0.1639, 0.1755, 0.8291], ["Si", 0.1766, 0.0771, 0.2687], ["Si", 0.233, 0.3726, 0.6806], ["O", 0.0536, 0.0691, 0.7945], ["Si", 0.4761, 0.1028, 0.3712], ["O", 0.3827, 0.9387, 0.7361], ["O", 0.2527, 0.8623, 0.5361], ["Ti", 0.5128, 0.3483, 0.3062], ["Si", 0.9021, 0.563, 0.5175], ["O", 0.7977, 0.6291, 0.3862], ["Ti", 0.0521, 0.6239, 0.656], ["O", 0.7412, 0.2161, 0.7752], ["O", 0.9041, 0.9724, 0.4588], ["Ti", 0.3897, 0.406, 0.5758], ["O", 0.496, 0.3174, 0.2406], ["O", 0.6779, 0.7902, 0.8229], ["O", 0.0496, 0.5034, 0.6157], ["O", 0.8533, 0.1113, 0.6533], ["O", 0.3188, 0.016, 0.376], ["O", 0.8426, 0.863, 0.7556], ["O", 0.3568, 0.9707, 0.907], ["Si", 0.6468, 0.9047, 0.8245], ["Si", 0.4926, 0.044, 0.6106], ["Si", 0.6471, 0.483, 0.7419], ["O", 0.4445, 0.9356, 0.474], ["O", 0.9259, 0.2812, 0.5004], ["O", 0.5404, 0.2954, 0.5044], ["O", 0.4758, 0.8005, 0.3974], ["Si", 0.4551, 0.4383, 0.4253], ["O", 0.3782, 0.779, 0.311], ["O", 0.9439, 0.148, 0.3943], ["O", 0.0823, 0.2822, 0.6758], ["O", 0.8108, 0.2368, 0.5855], ["O", 0.1186, 0.3321, 0.4482], ["O", 0.2964, 0.3785, 0.6294], ["O", 0.9407, 0.29, 0.8253], ["O", 0.1525, 0.0853, 0.3299], ["O", 0.9175, 0.6258, 0.4644], ["Si", 0.3021, 0.4207, 0.3437], ["Si", 0.8668, 0.561, 0.4133], ["Si", 0.5592, 0.6392, 0.5092], ["O", 0.2692, 0.5148, 0.6952], ["O", 0.3026, 0.2266, 0.8062], ["O", 0.3318, 0.7016, 0.7574], ["Si", 0.9923, 0.9673, 0.7498], ["O", 0.3298, 0.0769, 0.4858], ["O", 0.0054, 0.0438, 0.7004], ["Ti", 0.0353, 0.7887, 0.8082], ["O", 0.7754, 0.6996, 0.6198], ["O", 0.0558, 0.6503, 0.8166], ["O", 0.3234, 0.5364, 0.31], ["Si", 0.2168, 0.5728, 0.7353], ["O", 0.2419, 0.1934, 0.2332], ["O", 0.6993, 0.6852, 0.5291], ["O", 0.78, 0.2692, 0.6809], ["O", 0.5383, 0.5444, 0.4639], ["O", 0.3346, 0.132, 0.7287], ["Si", 0.2645, 0.862, 0.8689], ["Si", 0.2086, 0.9832, 0.3385], ["O", 0.5489, 0.1752, 0.4195], ["O", 0.532, 0.4148, 0.5906], ["O", 0.1436, 0.5898, 0.3021], ["O", 0.1216, 0.4944, 0.8644], ["O", 0.9165, 0.6382, 0.6743], ["Si", 0.4976, 0.8657, 0.3448], ["O", 0.0561, 0.1751, 0.5249], ["O", 0.4469, 0.5598, 0.5465], ["O", 0.4696, 0.0643, 0.553], ["O", 0.6954, 0.6049, 0.7779], ["O", 0.6645, 0.5026, 0.3058], ["Si", 0.779, 0.5872, 0.6497], ["O", 0.324, 0.2687, 0.5347], ["O", 0.0595, 0.8801, 0.7533], ["O", 0.0231, 0.5471, 0.526], ["O", 0.1577, 0.8949, 0.8506], ["O", 0.8352, 0.9191, 0.367], ["O", 0.3967, 0.049, 0.6517], ["O", 0.6911, 0.1793, 0.4972], ["O", 0.2787, 0.3129, 0.7226], ["O", 0.6286, 0.6765, 0.3542], ["O", 0.9061, 0.8877, 0.5582], ["O", 0.3786, 0.294, 0.4431], ["O", 0.8664, 0.4352, 0.2934], ["O", 0.7712, 0.4263, 0.5195], ["O", 0.2537, 0.0019, 0.2809], ["O", 0.9833, 0.5936, 0.3775], ["O", 0.5575, 0.1755, 0.7216], ["Si", 0.7122, 0.8158, 0.3324], ["Si", 0.0678, 0.3052, 0.5041], ["O", 0.1555, 0.1144, 0.8823], ["O", 0.5541, 0.7624, 0.4901], ["O", 0.1629, 0.7627, 0.624], ["O", 0.6215, 0.0497, 0.6328], ["Si", 0.1171, 0.5303, 0.5626], ["Ti", 0.9193, 0.0169, 0.5227], ["O", 0.0283, 0.9816, 0.2569], ["Si", 0.054, 0.2947, 0.3949], ["O", 0.5853, 0.2218, 0.6094], ["Si", 0.8414, 0.1756, 0.791], ["Si", 0.7697, 0.7509, 0.7955], ["O", 0.3705, 0.3531, 0.317], ["O", 0.7731, 0.0421, 0.8193], ["O", 0.4117, 0.882, 0.6056], ["Si", 0.4158, 0.0701, 0.7086], ["O", 0.158, 0.316, 0.3538], ["O", 0.9161, 0.1671, 0.745], ["Si", 0.3718, 0.9824, 0.5115], ["O", 0.584, 0.8913, 0.8778], ["Si", 0.3591, 0.2639, 0.7517], ["O", 0.3131, 0.6456, 0.2313], ["O", 0.519, 0.0062, 0.3503], ["Si", 0.403, 0.8482, 0.7728], ["O", 0.7698, 0.4116, 0.4205], ["O", 0.5566, 0.4431, 0.3845], ["Si", 0.7617, 0.1678, 0.6384], ["Ti", 0.9651, 0.916, 0.3173], ["O", 0.7075, 0.9867, 0.4271], ["O", 0.2519, 0.6581, 0.5657], ["O", 0.9028, 0.6689, 0.5526], ["O", 0.6647, 0.5407, 0.6884], ["O", 0.7625, 0.4725, 0.6162], ["Ti", 0.6635, 0.2906, 0.4648], ["Ti", 0.9971, 0.4935, 0.3346], ["O", 0.1915, 0.7247, 0.8957], ["Si", 0.0914, 0.3849, 0.8246], ["O", 0.1461, 0.4602, 0.7747], ["Ti", 0.548, 0.8799, 0.4538], ["Si", 0.9641, 0.1507, 0.6924], ["O", 0.3472, 0.8582, 0.825], ["Ti", 0.6413, 0.3572, 0.5764], ["O", 0.7913, 0.0474, 0.5331], ["Si", 0.8018, 0.1859, 0.5309], ["O", 0.1524, 0.2998, 0.8387], ["Si", 0.821, 0.7362, 0.5645], ["O", 0.1447, 0.4215, 0.541], ["O", 0.5027, 0.208, 0.3301], ["O", 0.993, 0.3755, 0.3755], ["O", 0.807, 0.8095, 0.2924], ["O", 0.1183, 0.6084, 0.7122], ["Si", 0.668, 0.5679, 0.3576], ["Si", 0.2743, 0.7946, 0.584], ["Si", 0.2884, 0.6382, 0.2894], ["O", 0.6251, 0.8749, 0.3203], ["O", 0.0662, 0.8591, 0.3433], ["O", 0.3656, 0.4761, 0.3959], ["O", 0.9521, 0.5438, 0.9009], ["Si", 0.08, 0.6, 0.8682], ["O", 0.5502, 0.8925, 0.7817], ["O", 0.8844, 0.7597, 0.8296], ["O", 0.5032, 0.3786, 0.7545], ["Si", 0.7035, 0.2709, 0.7288], ["H", 0.8037, 0.4607, 0.2908], ["H", 0.3197, 0.7191, 0.2158], ["H", 0.3347, 0.2424, 0.2329], ["H", 0.5491, 0.3804, 0.2172], ["H", 0.3682, 0.0529, 0.9006], ["H", 0.8802, 0.4718, 0.8871], ["H", 0.1409, 0.0294, 0.8805], ["H", 0.5395, 0.9364, 0.8827]]}, "structure_after_r2scan": {"lattice_angstrom": [[12.271, 0.0, 0.0], [-6.135, 10.627, 0.0], [0.0, 0.0, 27.608]], "sites_fractional": [["Mo", 0.1647, 0.6622, 0.0701], ["Te", 0.8342, 0.3329, 0.0044], ["Te", 0.8355, 0.3321, 0.1332], ["Mo", 0.3347, 0.0015, 0.0696], ["Te", 0.0025, 0.6689, 0.0049], ["Te", 0.0009, 0.666, 0.1356], ["Mo", 0.1652, 0.1638, 0.0683], ["Te", 0.8361, 0.8333, 0.0045], ["Te", 0.8338, 0.8335, 0.1338], ["Mo", 0.3348, 0.5031, 0.0681], ["Te", 0.0011, 0.1651, 0.0022], ["Te", 0.0013, 0.1661, 0.134], ["Mo", 0.5056, 0.8325, 0.0697], ["Te", 0.1673, 0.5006, 0.0028], ["Te", 0.166, 0.4955, 0.1342], ["Mo", 0.5033, 0.3327, 0.0686], ["Te", 0.1679, 0.9979, 0.0038], ["Te", 0.1686, 0.0017, 0.1351], ["Mo", 0.6666, 0.6647, 0.0687], ["Te", 0.3345, 0.3331, 0.0038], ["Te", 0.3337, 0.3339, 0.1315], ["Mo", 0.8351, 0.0018, 0.0687], ["Te", 0.5028, 0.6676, 0.0029], ["Te", 0.5022, 0.6647, 0.1344], ["Mo", 0.6662, 0.164, 0.0689], ["Te", 0.3348, 0.8304, 0.0066], ["Te", 0.3354, 0.8326, 0.1334], ["Mo", 0.8355, 0.5016, 0.0693], ["Te", 0.5006, 0.1654, 0.0037], ["Te", 0.5022, 0.1664, 0.1344], ["Mo", 0.0034, 0.8339, 0.0702], ["Te", 0.6692, 0.4998, 0.0033], ["Te", 0.6682, 0.4998, 0.1339], ["Mo", 0.003, 0.3315, 0.068], ["Te", 0.6678, 0.9991, 0.0034], ["Te", 0.6696, 0.0006, 0.1348], ["O", 0.7302, 0.4065, 0.7433], ["Si", 0.387, 0.2304, 0.4946], ["Si", 0.8422, 0.0059, 0.4148], ["Si", 0.1653, 0.1707, 0.8282], ["Si", 0.1572, 0.1162, 0.2744], ["Si", 0.2382, 0.3693, 0.683], ["O", 0.0577, 0.0679, 0.7916], ["Si", 0.477, 0.1035, 0.3662], ["O", 0.3849, 0.9364, 0.7343], ["O", 0.2529, 0.8642, 0.536], ["Ti", 0.5051, 0.3354, 0.2987], ["Si", 0.9001, 0.5646, 0.5146], ["O", 0.8059, 0.6248, 0.3807], ["Ti", 0.0519, 0.622, 0.656], ["O", 0.7444, 0.2124, 0.7732], ["O", 0.897, 0.9638, 0.4596], ["Ti", 0.3993, 0.4123, 0.5791], ["O", 0.4745, 0.3227, 0.2347], ["O", 0.6794, 0.7861, 0.8197], ["O", 0.0494, 0.502, 0.6154], ["O", 0.8594, 0.1146, 0.6498], ["O", 0.3195, 0.0301, 0.3686], ["O", 0.8461, 0.8616, 0.753], ["O", 0.3609, 0.9679, 0.9063], ["Si", 0.6487, 0.9008, 0.8225], ["Si", 0.4937, 0.0432, 0.6094], ["Si", 0.6479, 0.4779, 0.7404], ["O", 0.439, 0.9395, 0.4703], ["O", 0.9238, 0.2818, 0.4984], ["O", 0.5405, 0.2953, 0.5022], ["O", 0.4724, 0.7929, 0.3996], ["Si", 0.4528, 0.4423, 0.4302], ["O", 0.3664, 0.7636, 0.3145], ["O", 0.9461, 0.1422, 0.3958], ["O", 0.0889, 0.2798, 0.6737], ["O", 0.8073, 0.2374, 0.5828], ["O", 0.118, 0.3345, 0.4476], ["O", 0.3139, 0.3729, 0.6351], ["O", 0.9439, 0.2837, 0.8238], ["O", 0.1319, 0.0893, 0.336], ["O", 0.9218, 0.6253, 0.4608], ["Si", 0.306, 0.4171, 0.3451], ["Si", 0.8746, 0.5588, 0.4095], ["Si", 0.5488, 0.6458, 0.5154], ["O", 0.2724, 0.5125, 0.6947], ["O", 0.3061, 0.2166, 0.8077], ["O", 0.3319, 0.6993, 0.7569], ["Si", 0.9964, 0.9647, 0.7475], ["O", 0.3266, 0.0796, 0.4879], ["O", 0.0074, 0.0404, 0.6977], ["Ti", 0.0391, 0.7859, 0.8071], ["O", 0.7754, 0.6953, 0.6196], ["O", 0.0605, 0.6487, 0.8162], ["O", 0.3335, 0.5285, 0.3077], ["Si", 0.2184, 0.5705, 0.7346], ["O", 0.1983, 0.2441, 0.2464], ["O", 0.6932, 0.6953, 0.5308], ["O", 0.7821, 0.269, 0.6789], ["O", 0.5163, 0.5435, 0.4723], ["O", 0.3372, 0.1311, 0.7274], ["Si", 0.2666, 0.8603, 0.8686], ["Si", 0.2084, 0.0051, 0.3326], ["O", 0.5458, 0.1772, 0.4152], ["O", 0.5493, 0.4302, 0.5862], ["O", 0.1418, 0.5643, 0.2992], ["O", 0.1243, 0.4903, 0.863], ["O", 0.9152, 0.635, 0.6749], ["Si", 0.4884, 0.854, 0.3463], ["O", 0.0535, 0.1746, 0.5233], ["O", 0.4447, 0.5704, 0.5564], ["O", 0.4744, 0.0614, 0.5512], ["O", 0.6987, 0.6037, 0.7739], ["O", 0.6472, 0.4881, 0.3097], ["Si", 0.7797, 0.5818, 0.6484], ["O", 0.3301, 0.2759, 0.5376], ["O", 0.0634, 0.8774, 0.7516], ["O", 0.0201, 0.549, 0.5261], ["O", 0.1574, 0.8912, 0.8507], ["O", 0.8294, 0.9135, 0.3669], ["O", 0.3982, 0.0481, 0.6504], ["O", 0.6891, 0.1803, 0.4937], ["O", 0.2762, 0.3099, 0.7276], ["O", 0.6277, 0.6703, 0.358], ["O", 0.9049, 0.8901, 0.5601], ["O", 0.3703, 0.2958, 0.4456], ["O", 0.86, 0.4313, 0.294], ["O", 0.7698, 0.4279, 0.5156], ["O", 0.2559, 0.0615, 0.2769], ["O", 0.9939, 0.591, 0.3752], ["O", 0.5602, 0.1726, 0.7198], ["Si", 0.7052, 0.8071, 0.3335], ["Si", 0.0654, 0.3053, 0.5031], ["O", 0.1481, 0.1093, 0.8816], ["O", 0.5429, 0.7676, 0.4948], ["O", 0.1611, 0.761, 0.6231], ["O", 0.6239, 0.0511, 0.631], ["Si", 0.1144, 0.5306, 0.5621], ["Ti", 0.9167, 0.0156, 0.5226], ["O", 0.0128, 0.0085, 0.2605], ["Si", 0.0514, 0.2906, 0.3947], ["O", 0.582, 0.2223, 0.607], ["Si", 0.8447, 0.1716, 0.7889], ["Si", 0.7732, 0.7489, 0.7927], ["O", 0.3707, 0.3386, 0.3242], ["O", 0.7757, 0.0374, 0.8165], ["O", 0.4112, 0.8806, 0.6049], ["Si", 0.4177, 0.0682, 0.7076], ["O", 0.159, 0.3196, 0.3544], ["O", 0.9185, 0.1653, 0.742], ["Si", 0.371, 0.9842, 0.5107], ["O", 0.5883, 0.8862, 0.8761], ["Si", 0.3606, 0.2596, 0.7533], ["O", 0.3249, 0.6457, 0.2316], ["O", 0.5091, 0.9945, 0.3509], ["Si", 0.4039, 0.8465, 0.772], ["O", 0.7772, 0.4093, 0.4172], ["O", 0.5686, 0.4513, 0.3979], ["Si", 0.765, 0.1686, 0.6364], ["Ti", 0.957, 0.9126, 0.3147], ["O", 0.7047, 0.9842, 0.4267], ["O", 0.2498, 0.6582, 0.5641], ["O", 0.8952, 0.6707, 0.5477], ["O", 0.6612, 0.5271, 0.6854], ["O", 0.772, 0.4726, 0.6133], ["Ti", 0.6612, 0.2913, 0.4602], ["Ti", 0.995, 0.4826, 0.3326], ["O", 0.197, 0.7223, 0.8945], ["Si", 0.0942, 0.3814, 0.8232], ["O", 0.1449, 0.4565, 0.7729], ["Ti", 0.544, 0.8813, 0.4539], ["Si", 0.9683, 0.1489, 0.69], ["O", 0.3473, 0.8589, 0.8233], ["Ti", 0.6469, 0.3589, 0.5738], ["O", 0.7887, 0.0478, 0.5309], ["Si", 0.7986, 0.186, 0.5281], ["O", 0.1587, 0.2985, 0.8352], ["Si", 0.8165, 0.7378, 0.5644], ["O", 0.141, 0.4212, 0.5403], ["O", 0.518, 0.205, 0.3225], ["O", 0.9811, 0.3618, 0.3744], ["O", 0.798, 0.8018, 0.2925], ["O", 0.12, 0.6062, 0.7111], ["Si", 0.6642, 0.5596, 0.3613], ["Si", 0.2733, 0.7943, 0.5834], ["Si", 0.2901, 0.6259, 0.2885], ["O", 0.6147, 0.8622, 0.3212], ["O", 0.0763, 0.8684, 0.3307], ["O", 0.3701, 0.48, 0.3963], ["O", 0.958, 0.5412, 0.901], ["Si", 0.0843, 0.5971, 0.8679], ["O", 0.551, 0.8903, 0.7803], ["O", 0.887, 0.7567, 0.8269], ["O", 0.5048, 0.3747, 0.7547], ["Si", 0.7061, 0.2679, 0.7276], ["H", 0.7964, 0.4558, 0.2936], ["H", 0.3311, 0.7193, 0.2162], ["H", 0.2859, 0.2946, 0.2368], ["H", 0.5309, 0.3802, 0.2101], ["H", 0.3742, 0.0514, 0.9016], ["H", 0.9003, 0.4522, 0.8988], ["H", 0.138, 0.0259, 0.8813], ["H", 0.5499, 0.9356, 0.8841]]}, "definitions": "The barrier for holes is the channel's valence edge less the insulator's, and that for electrons is the insulator's conduction edge less the channel's. By our own rule, the glass's valence edge passes over one filled level for every 20 anions, which in oxides usually puts it 0.2 to 0.7 eV under the highest, and with nitrogen can put it further. Its conduction edge passes over up to as many empty levels that are spread over fewer than ten atoms.", "run_times": ["r²SCAN and HSE06 on the channel in our DFT code, 2 runs (3 to 12 atoms): 17 to 235 s each on 16 vCPUs (AMD EPYC, Intel Xeon).", "melt, quench and vibrations of the glass with PET-MAD, 6 runs (120 atoms): 1,881 to 2,859 s each on 4 vCPUs (AMD EPYC).", "r²SCAN relaxation of the glass in our DFT code, 6 runs (120 atoms): 203 to 392 s each on 16 vCPUs (AMD EPYC).", "levels of the glass in our DFT code, once with HSE06 and twice with dielectric-dependent PBE0, 6 runs (120 atoms): 291 to 526 s each on 16 vCPUs (AMD EPYC, Intel Xeon).", "melt and quench of the film with PET-MAD, 16 runs (162 atoms): 2,437 to 8,293 s each on 4 vCPUs (AMD EPYC).", "relaxation of the sheet on the film with PET-MAD and D3, 16 runs (198 atoms): 532 to 1,060 s each on 4 vCPUs (AMD EPYC).", "r²SCAN+rVV10 relaxation of the stack in our DFT code, 16 runs (198 atoms): 106 to 205 s each on 16 vCPUs (AMD EPYC, Intel Xeon)."]}